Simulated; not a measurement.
{"formula": "SrCa4(PO4)3F", "space_group": "P6_3", "property": "band gap", "method": {"name": "HSE06, without phonons or spin–orbit coupling, but for the values that name the coupling", "program": "dft"}, "notes": ["HSE06's band edges were sought on its k-mesh, at points where the ground state's bands lie at or near their edges, and where its own levels pointed to a narrower gap. So a place that symmetry doesn't fix is usually taken from those bands, and is only rough.", "Coordinates of k are in the reciprocal axes of the conventional cell."], "values": {"band_gap_eV": 7.48, "gap_type": "indirect", "valence_top_at": "near k = (0.2, 0.07, 0)", "conduction_bottom_at": "Γ", "least_direct_gap_eV": 7.51, "least_direct_gap_at": "Γ", "band_gap_with_spin_orbit_eV": 7.48}, "structure": {"cell": {"a": 9.402, "c": 6.987}, "sites": [["Sr", "2b", "1/3", "2/3", -0.0023], ["Ca", "2b", "1/3", "2/3", 0.4977], ["Ca", "6c", 0.0071, 0.2476, 0.2475], ["P", "6c", 0.0278, 0.3927, 0.7497], ["O", "6c", 0.0752, 0.3247, 0.5756], ["O", "6c", 0.0956, 0.3517, 0.9293], ["O", "6c", 0.113, 0.5817, 0.7306], ["O", "6c", 0.1597, 0.6844, 0.2636], ["F", "2a", 0, 0, 0.2686]], "relaxed_in": "r²SCAN", "starting_structure": "a calculated one from the Materials Project"}, "ground_state": {"method": "r²SCAN", "program": "dft", "energy_above_hull_meV_per_atom": 4, "band_gap_eV": 6.4, "magnetic_order": "none"}, "notes_on_the_results": {"notes": ["At their nearest, the two edges' k-points lie 0.19 Å⁻¹ apart.", "Spin–orbit coupling doesn't change the gap in r²SCAN on this structure, and so is taken not to change HSE06's."], "on_the_method": {"known_error": "In our tests on 19 crystals other than halides to which it gave over 6 eV, HSE06 missed the measured gap, mostly an edge of absorption, by 0.65 eV on average, and was usually too narrow."}}, "run_times": {"this_property": ["HSE06 single point with band energies (42 atoms, 12 k-points, bands at 5 k-points): 56 s on 16 vCPUs (AMD EPYC).", "r²SCAN+SOC single point with band energies (42 atoms, 36 k-points, with a search for the band edges over many further k-points): 2.6 min on 16 vCPUs (AMD EPYC).", "Together these used 56 vCPU-minutes.", "Of these, the runs added for a study of the band edges with spin–orbit coupling (methods run: r²SCAN+SOC) used 41 vCPU-minutes.", "A calculation may also rest on runs that weren't added for it."]}}